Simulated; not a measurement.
{"formula": "Ta7Ir6B8", "space_group": "P6/m", "property": "phonon spectrum", "method": {"name": "harmonic phonons by finite displacements in r²SCAN", "program": "Our DFT code for the forces and phonopy 4.13 for the interpolation, with our own scripts for the force constants and sums", "known_error": "In our tests of r²SCAN, 11 of 136 crystals with a measured structure had an imaginary mode, and in 7 crystals whose lowest mode was at 20i to 73i cm⁻¹, VASP's lay within 9 cm⁻¹ of it."}, "notes": ["The force constants are from frozen waves at 6 distinct wavevectors, on a superlattice that is at least 13 Å across.", "The electrons are smeared by 0.15 eV, which weakens any anomaly that comes from the Fermi surface.", "The zone's boundary is listed only where a wave doubles the cell.", "In a metal an imaginary mode can depend on the functional: in our test on a compound without moments, one of about 70i cm⁻¹ in r²SCAN was a real 75 in PBEsol.", "The k-points can move a metal's low modes far: in our tests a denser mesh raised one by half in one metal, and made a large imaginary one real in another.", "The dispersion's lines are in the reciprocal axes of the conventional cell, and run from Γ up to the wave that doubles the primitive cell. A point with * is interpolated, which is least sure for the lowest branches, and can make a real mode imaginary.", "A negative frequency is an imaginary one.", "The values leave out spin–orbit coupling."], "caution": "Some of these results are doubtful; see the notes after them.", "values": {"has_imaginary_modes": true, "most_imaginary_frequency_cm-1": -110, "most_imaginary_at": "L", "highest_frequency_cm-1": 715, "optical_frequencies_at_gamma_cm-1": [74, 74, 87, 87, 92, 95, 111, 111, 112, 119, 122, 122, 129, 129, 140, 141, 143, 143, 146, 146, 150, 156, 158, 158, 166, 166, 168, 168, 169, 183, 188, 188, 205, 205, 212, 221, 369, 369, 379, 379, 429, 429, 492, 493, 493, 497, 527, 529, 536, 545, 545, 564, 568, 569, 569, 620, 620, 669, 669, 709], "frequencies_at_zone_boundary_cm-1": {"L": [-110, -96, -84, -58, 54, 65, 75, 77, 89, 94, 108, 124, 127, 127, 130, 130, 132, 135, 140, 142, 144, 144, 149, 151, 157, 161, 161, 161, 167, 172, 175, 176, 177, 183, 187, 188, 198, 207, 212, 359, 361, 361, 363, 452, 455, 460, 463, 516, 527, 538, 542, 547, 573, 590, 592, 618, 619, 621, 632, 634, 679, 681, 712], "A": [-107, -107, -71, -71, 61, 88, 88, 89, 99, 108, 110, 110, 116, 116, 122, 122, 135, 141, 141, 146, 148, 150, 150, 150, 152, 152, 158, 170, 170, 170, 175, 175, 177, 177, 190, 197, 197, 199, 216, 359, 359, 362, 362, 453, 453, 461, 461, 511, 528, 537, 546, 547, 572, 592, 592, 617, 617, 621, 634, 634, 678, 678, 715], "M": [57, 65, 68, 69, 75, 78, 82, 88, 99, 102, 106, 106, 112, 115, 127, 130, 130, 132, 133, 142, 143, 145, 146, 148, 150, 154, 156, 157, 164, 172, 173, 181, 183, 186, 195, 196, 201, 214, 218, 368, 370, 376, 377, 432, 433, 488, 490, 494, 495, 530, 533, 537, 542, 545, 562, 566, 570, 570, 619, 621, 671, 673, 708]}, "dispersion_cm-1": {"(ζ, 0, 0)": {"ζ = 0": [0, 0, 0, 74, 74, 87, 87, 92, 95, 111, 111, 112, 119, 122, 122, 129, 129, 140, 141, 143, 143, 145, 145, 150, 156, 158, 158, 166, 166, 168, 168, 169, 183, 188, 188, 205, 205, 212, 221, 369, 369, 379, 379, 429, 429, 492, 493, 493, 497, 527, 529, 536, 545, 545, 564, 568, 569, 569, 620, 620, 669, 669, 709], "ζ = 1/4*": [33, 35, 59, 72, 73, 83, 85, 91, 96, 96, 105, 111, 120, 122, 127, 130, 133, 134, 139, 141, 144, 144, 148, 148, 152, 153, 156, 158, 163, 169, 176, 179, 182, 185, 188, 202, 203, 213, 219, 369, 370, 377, 378, 430, 431, 490, 491, 492, 496, 528, 531, 536, 544, 545, 563, 567, 569, 570, 620, 621, 670, 671, 709], "ζ = 1/2": [57, 65, 68, 69, 75, 78, 82, 88, 99, 102, 106, 106, 112, 115, 127, 130, 130, 132, 133, 142, 143, 145, 146, 148, 150, 154, 156, 157, 164, 172, 173, 181, 183, 186, 195, 196, 201, 214, 218, 368, 370, 376, 377, 432, 433, 488, 490, 494, 495, 530, 533, 537, 542, 545, 562, 566, 570, 570, 619, 621, 671, 673, 708]}, "(ζ, ζ, 0)": {"ζ = 0": [0, 0, 0, 74, 74, 87, 87, 92, 95, 111, 111, 112, 119, 122, 122, 129, 129, 140, 141, 143, 143, 145, 145, 150, 156, 158, 158, 166, 166, 168, 168, 169, 183, 188, 188, 205, 205, 212, 221, 369, 369, 379, 379, 429, 429, 492, 493, 493, 497, 527, 529, 536, 545, 545, 564, 568, 569, 569, 620, 620, 669, 669, 709], "ζ = 1/3*": [62, 68, 68, 78, 78, 78, 82, 82, 82, 100, 111, 111, 119, 119, 122, 128, 128, 136, 137, 137, 141, 142, 142, 150, 152, 152, 156, 157, 164, 172, 172, 184, 184, 186, 196, 196, 199, 216, 216, 368, 372, 372, 378, 433, 433, 488, 488, 494, 494, 530, 534, 537, 543, 543, 561, 566, 570, 570, 620, 620, 673, 673, 707], "ζ = 1/2": [57, 65, 68, 69, 75, 78, 82, 88, 99, 102, 106, 106, 112, 115, 127, 130, 130, 132, 133, 142, 143, 145, 146, 148, 150, 154, 156, 157, 164, 172, 173, 181, 183, 186, 195, 196, 201, 214, 218, 368, 370, 376, 377, 432, 433, 488, 490, 494, 495, 530, 533, 537, 542, 545, 562, 566, 570, 570, 619, 621, 671, 673, 708]}, "(0, 0, ζ)": {"ζ = 0": [0, 0, 0, 74, 74, 87, 87, 92, 95, 111, 111, 112, 119, 122, 122, 129, 129, 140, 141, 143, 143, 145, 145, 150, 156, 158, 158, 166, 166, 168, 168, 169, 183, 188, 188, 205, 205, 212, 221, 369, 369, 379, 379, 429, 429, 492, 493, 493, 497, 527, 529, 536, 545, 545, 564, 568, 569, 569, 620, 620, 669, 669, 709], "ζ = 1/4": [48, 48, 74, 74, 75, 79, 79, 82, 109, 109, 112, 119, 122, 122, 129, 137, 137, 139, 139, 142, 142, 153, 154, 154, 158, 158, 159, 167, 171, 171, 171, 171, 180, 180, 186, 202, 202, 205, 217, 364, 364, 368, 368, 442, 442, 477, 477, 514, 515, 529, 536, 548, 557, 567, 567, 582, 591, 591, 629, 629, 677, 677, 709], "ζ = 1/2": [-107, -107, -71, -71, 61, 88, 88, 89, 99, 108, 110, 110, 116, 116, 122, 122, 135, 141, 141, 146, 148, 150, 150, 150, 152, 152, 158, 170, 170, 170, 175, 175, 177, 177, 190, 197, 197, 199, 216, 359, 359, 362, 362, 453, 453, 461, 461, 511, 528, 537, 546, 547, 572, 592, 592, 617, 617, 621, 634, 634, 678, 678, 715]}}, "density_of_states": {"bin_width_cm-1": 40, "percent_of_modes": [1, 6, 11, 24, 14, 4, 0, 0, 0, 6, 1, 4, 3, 7, 6, 5, 3, 2], "percent_imaginary": 2.2}, "mean_frequency_cm-1": null, "zero_point_energy_meV_per_atom": null, "vibrational_entropy_J_per_K_mol_atoms": null, "isochoric_heat_capacity_J_per_K_mol_atoms": null}, "structure": {"cell": {"a": 9.228, "c": 3.384}, "sites": [["Ta", "1a", 0, 0, 0], ["Ta", "6j", 0.0818, 0.3607, 0], ["Ir", "6k", 0.1542, 0.6407, 0.5], ["B", "2c", "1/3", "2/3", 0], ["B", "6k", 0.0683, 0.8428, 0.5]], "relaxed_in": "r²SCAN", "starting_structure": "a calculated one from the Materials Cloud three-dimensional crystals database, as copied in the data set Massive Atomic Diversity"}, "ground_state": {"method": "r²SCAN", "program": "our DFT code", "energy_above_hull_meV_per_atom": 68, "magnetic_order": "none"}, "notes_on_the_results": {"notes": ["The imaginary modes weren't calculated again with more k-points, although too few can make one where the bands are steep.", "There are imaginary modes at 2 of the 6 wavevectors that were calculated. The lowest calculated mode is 110i cm⁻¹ at L. It has 77% of its kinetic energy on Ir and 16% on Ta. B moves furthest. So the crystal, as calculated, would distort at 0 K, unless zero-point motion prevents it. Heat can make such a structure stable, which harmonic phonons can't show.", "The sums over the modes don't count as values, since they need every mode to be real. With every imaginary mode, which is 2.2% of all, taken as a real one of the same size, the sums over the zone give a mean frequency of 287 cm⁻¹, a zero-point energy of 53.3 meV per atom, and at 298 K an entropy of 26.2 and a heat capacity of 20.5 J/(K·mol of atoms). The lowest gap in the spectrum runs from 221 to 359 cm⁻¹."]}, "run_times": {"this_property": ["Our DFT code, r²SCAN single point, 85 runs: from 24 s (21 atoms, 576 k-points) to 17 min (84 atoms, 144 k-points) on 16 vCPUs, summing to 7.3 h.", "phonopy, phonon spectrum and thermal properties from given force constants (21 atoms): 2 s on 4 vCPUs (AMD EPYC).", "phonopy, phonon density of states from given force constants (21 atoms): 1 s on 4 vCPUs (AMD EPYC).", "phonopy, phonon dispersion from given force constants (21 atoms): 1 s on 4 vCPUs (AMD EPYC).", "Together these used 116 vCPU-hours."]}}